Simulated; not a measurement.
{"subject": "AlSb with Be on 3.12% of the Al sites (5.4×10²⁰ cm⁻³)", "series": ["Dopants on 3.12% of the Al sites of AlSb (5.4×10²⁰ cm⁻³)", "Be on Al in AlSb"], "host": {"name": "AlSb", "space_group": "F-43m", "conventional_vectors_ang": {"a": [6.158, 0.0, 0.0], "b": [0.0, 0.0, 6.158], "c": [0.0, -6.158, 0.0]}, "about": "Its lattice was relaxed beforehand in our DFT code, with r²SCAN+rVV10.", "conduction_edge_at": "0.88 of the way from Γ to X", "valence_edge_at": "Γ"}, "cell": {"about": "One neutral dopant in a periodic cell with the undoped lattice, so the dopants form an ordered array, all of them substitutional, with no pairs, clusters or compensating defects. It doesn't show whether so much can be dissolved, or how much of it would be active in a real sample. In particular, one neutral dopant can't form a negative DX centre by taking another's electron.", "formula": "Al31Sb32Be", "nearest_dopants_apart_ang": 12.3, "vectors_ang": [[12.316, 0.0, 0.0], [0.0, 12.316, 0.0], [0.0, 0.0, 12.316]]}, "structure": {"method": "r²SCAN in VASP 6.6.1 (our patched build), on a k-mesh of 3×3×3, through Γ, with our own optimiser. PBEsol first relaxed 6 starts with no symmetry in a cell of 64 atoms: the dopant on its site, with its neighbours moved out or in, with a bond broken in either of two ways, and shaken. r²SCAN then relaxed the lowest few there, each with the symmetry that it nearly had, and the best once more with no symmetry and a bond stretched. A form with less symmetry is taken only if it's lower by about 0.03 eV. In r²SCAN, a dopant whose valence differs from the replaced atom's began with a moment, and unless one is given lost it, or was lower without it. A hybrid's own relaxation, which wasn't run, might trap a carrier that this leaves free.", "site": "Al site, beside 4 Sb", "point_group": "-43m", "keeps_the_site's_symmetry": true, "dopant's_move_ang": 0.0, "bonds_ang": ["Sb 2.492", "Sb 2.492", "Sb 2.492", "Sb 2.492"], "the_replaced_atom's_bonds_ang": ["Sb 2.667", "Sb 2.667", "Sb 2.667", "Sb 2.667"], "atoms_near_the_dopant_ang": ["Be 0.000 0.000 0.000", "Sb 1.438 -1.438 -1.438", "Sb 1.438 1.438 1.438", "Sb -1.438 -1.438 1.438", "Sb -1.438 1.438 -1.438"]}, "lattice_strain": {"method": "r²SCAN in VASP 6.6.1 (our patched build): the doped cell's stress, less the undoped cell's and corrected for the plane waves' cutoff and the forces left on its atoms, over the host's stiffness. This is the strain that would free the cell, to first order, averaged over the dopant's orientations. It includes the free carriers' own effect. The bands below are at the undoped lattice, and the gap's further change is the undoped host's under this strain, in r²SCAN.", "known_error": "Against measured lattices, for 17 dopants in Si, Ge, diamond, GaAs, GaSb and two oxides, the median error in the strain over the dopants' density was 0.25 Å³, or 9%, with every sign right, which passed our check. In those oxides, Nb's in SrTiO₃ was 1% too large, and Sn's in In₂O₃ 37% too small. It has no layered host.", "mean_linear_strain_percent": -0.267, "linear_strain_over_the_dopants'_density_ang3": -4.99, "gap's_further_change_eV": -0.011}, "bands": {"method": "Each method is a self-consistent run in VASP 6.6.1 (our patched build) on the structure above, with a Gaussian smearing of 0.08 eV and no spin–orbit coupling. Our own script unfolds its orbitals by projecting them on the host's Bloch states. A doped cell's band edge is where most of the weight of the host's edge state has gone, so the dopant's own states may lie in the gap beyond it. Where the dopant splits degenerate states, an edge or valley is the mean of those that fold onto one k-point of the cell. Changes are from the same cell with no dopant, and an edge's own shift is against the mean potential at the cores of the host's atoms beyond the dopant's neighbours. A share on an atom is that of the weight within all the atoms' spheres. Carriers count as free where over half of their orbital (or 35%, if that gives a whole number of them) lies on the host's few states nearest the edge, or nearly all on its nearest dozen, and the edge itself holds some. Two filled orbitals that share one such state evenly count as one. The plane waves reach 330 eV, with the PAW files Al_GW, Be_GW and Sb_GW. The undoped host's Fermi surface for that many carriers comes from fine k-meshes of its primitive cell, in the same method, at 0 K, and gives the rigid bands' values. The unfolded band's shift and slope at 4 pairs of k-points then give the values with the dopant, and those with the same carriers in a uniform background in its place. Those points lie away from the array's Bragg planes, on HSE06's surface for the nearest of 0.5, 1, 2 or 3 carriers in the cell. An ordered array also slows an orbital just by mixing in the host's states that it folds nearby, as a random alloy wouldn't. So the slope is divided by that which the same mixture of up to 14 of the nearest would have in the rigid bands. The Fermi level and the edges keep the array's repulsion between those states, except among nearly level ones, whose mean is taken. The optical mass is ne²/ε₀ωp², with ωp unscreened, so a measured plasma edge lies lower by about √ε∞. It has no enhancement by phonons. None of these functionals has the carriers' dynamical screening, which narrows a real doped crystal's gap, and only the hybrid has part of their exchange. The array folds host states near the valence edge onto each other, and the dopant's self-consistent potential mixes them. The scattering potential is the root-mean-square matrix element between those that first become nearly level, about 0.21 eV from the edge and 0.51 Å⁻¹ apart, times the cell's volume. Where a second band is nearly level at the same wavevector, the mean includes the element with it too, which may be zero by symmetry. In the Born approximation the rate of scattering between them goes as its square. It isn't a mobility, and says nothing of scattering between other states. It's left out where the dopant mixes them strongly with further levels.", "known_error": "The masses missed our check against measured plasma energies: for 10 pairs of host and dopant, HSE06's median error was 32%, and the meta-GGAs' 19 to 34%. In HSE06, Mo in In₂O₃ got no mass, and counts as a miss. P in Ge was within 1%, Sn in In₂O₃ about 10% too light, C in GaAs 45% too heavy, and Nb in SrTiO₃ 65% too light. Two labs' masses for Al in ZnO themselves differ by a factor of 1.8. The rise of the absorption edge, or of the Fermi level over the valence edge, missed our check: for 10 donors in oxides and GaN, HSE06's was always above the measured one, by a median of 0.24 eV, or 82%, and the meta-GGAs' by 0.23 to 0.29 eV. It had the right order in 39 of the 41 pairs of one lab's samples that differ by over 0.05 eV. The gap's narrowing by carriers missed our check: for Si in β-Ga₂O₃ and Zn in GaAs, HSE06 gave only about 12% of that inferred from measurements, and the meta-GGAs about 5%. In our tests on F in ZnO and Al in Si, a cutoff of 620 eV with finer grids moved the meta-GGAs' change of gap, Fermi level and mass by at most 1%. For Al in 54 atoms of Si, a finer k-mesh moved HSE06's by 3%, 1% and under 1%. The array's shape matters. For 147 dopants in two shapes of cell, scaled to one concentration, r²SCAN's change of gap differed by a median of 0.012 eV (28% of it), and for one in ten by over 0.04 eV, or more than its own size. Between two shapes of cell, for 120 donors and acceptors in r²SCAN, the dopant's effect on the Fermi level differed by a median of 0.006 eV (2% of its depth), and for one in ten by over 0.04 eV (9%). Its effect on the mass differed by under 4% of the mass for nine in ten.", "HSE06, a screened hybrid": {"k_mesh": "2×2×2, shifted off Γ", "spin": "It was run without spin.", "outcome": "Each dopant gives 1 free hole to the host's valence band, or 5.4×10²⁰ cm⁻³.", "undoped_gap_eV": 1.739, "gap_change_eV": -0.036, "conduction_edge": {"shift_eV": 0.054, "weight_kept_percent": 100, "on_the_dopant_percent": 0.6}, "valence_edge": {"shift_eV": 0.089, "weight_kept_percent": 99, "on_the_dopant_percent": 0.6}, "next_valleys": [{"band": "conduction", "at": "L", "from_the_edge_when_undoped_eV": 0.191, "change_eV": -0.004}, {"band": "conduction", "at": "Γ", "from_the_edge_when_undoped_eV": 0.527, "change_eV": -0.007}], "free_holes": {"with_the_dopant": {"fermi_level_below_the_valence_edge_eV": 0.179, "fermi_level_below_the_conduction_edge_eV": 1.882, "optical_mass_in_electron_masses": 0.403, "unscreened_plasma_energy_eV": 1.35}, "undoped_in_a_uniform_background": {"gap_change_eV": 0.001, "fermi_level_below_the_valence_edge_eV": 0.18, "optical_mass_in_electron_masses": 0.403, "unscreened_plasma_energy_eV": 1.35}, "undoped_with_rigid_bands": {"fermi_level_below_the_valence_edge_eV": 0.177, "optical_mass_in_electron_masses": 0.405, "unscreened_plasma_energy_eV": 1.35, "states_at_the_fermi_level_per_eV_cm3": 4.6e+21}}, "band_at_the_fermi_surface": {"slope_over_the_undoped_band's": 1.01, "at_each_pair_of_k_points": [1.01, 1.01, 1.0, 1.0], "with_only_the_seven_nearest_put_down_to_the_array": 1.0, "with_the_array's_own_slowing": 1.0, "weight_kept_percent": 98, "on_the_dopant_percent": 0.8, "mostly_in_its_shell": "p", "on_the_replaced_atom_when_undoped_percent": 0.4}, "scattering_potential_for_holes_eV_ang3": 31.0}, "r²SCAN, a meta-GGA": {"k_mesh": "6×6×6, shifted off Γ", "spin": "It was run without spin.", "outcome": "Each dopant gives 1 free hole to the host's valence band, or 5.4×10²⁰ cm⁻³.", "undoped_gap_eV": 1.469, "gap_change_eV": -0.018, "conduction_edge": {"shift_eV": 0.053, "weight_kept_percent": 100, "on_the_dopant_percent": 0.6}, "valence_edge": {"shift_eV": 0.071, "weight_kept_percent": 99, "on_the_dopant_percent": 0.6}, "next_valleys": [{"band": "conduction", "at": "L", "from_the_edge_when_undoped_eV": 0.229, "change_eV": -0.006}, {"band": "conduction", "at": "Γ", "from_the_edge_when_undoped_eV": 0.626, "change_eV": -0.01}], "free_holes": {"with_the_dopant": {"fermi_level_below_the_valence_edge_eV": 0.173, "fermi_level_below_the_conduction_edge_eV": 1.624, "optical_mass_in_electron_masses": 0.41, "unscreened_plasma_energy_eV": 1.34}, "undoped_in_a_uniform_background": {"gap_change_eV": 0.017, "fermi_level_below_the_valence_edge_eV": 0.174, "optical_mass_in_electron_masses": 0.41, "unscreened_plasma_energy_eV": 1.34}, "undoped_with_rigid_bands": {"fermi_level_below_the_valence_edge_eV": 0.174, "optical_mass_in_electron_masses": 0.409, "unscreened_plasma_energy_eV": 1.34, "states_at_the_fermi_level_per_eV_cm3": 4.7e+21}, "rigid_bands'_change_with_spin_orbit_coupling": {"fermi_level's_depth_eV": 0.132, "optical_mass_percent": 24}}, "band_at_the_fermi_surface": {"slope_over_the_undoped_band's": 1.0, "at_each_pair_of_k_points": [1.0, 1.0, 1.0, 1.0], "with_only_the_seven_nearest_put_down_to_the_array": 1.0, "with_the_array's_own_slowing": 0.99, "weight_kept_percent": 98, "on_the_dopant_percent": 0.8, "mostly_in_its_shell": "p", "on_the_replaced_atom_when_undoped_percent": 0.4}, "scattering_potential_for_holes_eV_ang3": 31.0}, "TASK, a meta-GGA made for band gaps": {"k_mesh": "6×6×6, shifted off Γ", "spin": "It was run without spin.", "outcome": "Each dopant gives 1 free hole to the host's valence band, or 5.4×10²⁰ cm⁻³.", "undoped_gap_eV": 2.083, "gap_change_eV": -0.025, "conduction_edge": {"shift_eV": 0.058, "weight_kept_percent": 100, "on_the_dopant_percent": 0.6}, "valence_edge": {"shift_eV": 0.083, "weight_kept_percent": 99, "on_the_dopant_percent": 0.6}, "next_valleys": [{"band": "conduction", "at": "L", "from_the_edge_when_undoped_eV": 0.373, "change_eV": -0.009}, {"band": "conduction", "at": "Γ", "from_the_edge_when_undoped_eV": 0.956, "change_eV": -0.02}], "free_holes": {"with_the_dopant": {"fermi_level_below_the_valence_edge_eV": 0.179, "fermi_level_below_the_conduction_edge_eV": 2.237, "optical_mass_in_electron_masses": 0.401, "unscreened_plasma_energy_eV": 1.36}, "undoped_in_a_uniform_background": {"gap_change_eV": 0.019, "fermi_level_below_the_valence_edge_eV": 0.181, "optical_mass_in_electron_masses": 0.402, "unscreened_plasma_energy_eV": 1.35}, "undoped_with_rigid_bands": {"fermi_level_below_the_valence_edge_eV": 0.181, "optical_mass_in_electron_masses": 0.401, "unscreened_plasma_energy_eV": 1.36, "states_at_the_fermi_level_per_eV_cm3": 4.5e+21}}, "band_at_the_fermi_surface": {"slope_over_the_undoped_band's": 1.0, "at_each_pair_of_k_points": [1.0, 1.0, 1.0, 1.0], "with_only_the_seven_nearest_put_down_to_the_array": 0.99, "with_the_array's_own_slowing": 0.99, "weight_kept_percent": 98, "on_the_dopant_percent": 0.7, "mostly_in_its_shell": "p", "on_the_replaced_atom_when_undoped_percent": 0.4}, "scattering_potential_for_holes_eV_ang3": 36.0}, "LAK, a meta-GGA made for gaps and bonding": {"k_mesh": "6×6×6, shifted off Γ", "spin": "It was run without spin.", "outcome": "Each dopant gives 1 free hole to the host's valence band, or 5.4×10²⁰ cm⁻³.", "undoped_gap_eV": 1.645, "gap_change_eV": -0.022, "conduction_edge": {"shift_eV": 0.054, "weight_kept_percent": 99, "on_the_dopant_percent": 0.5}, "valence_edge": {"shift_eV": 0.076, "weight_kept_percent": 99, "on_the_dopant_percent": 0.7}, "next_valleys": [{"band": "conduction", "at": "L", "from_the_edge_when_undoped_eV": 0.216, "change_eV": -0.006}, {"band": "conduction", "at": "Γ", "from_the_edge_when_undoped_eV": 0.706, "change_eV": -0.014}], "free_holes": {"with_the_dopant": {"fermi_level_below_the_valence_edge_eV": 0.179, "fermi_level_below_the_conduction_edge_eV": 1.802, "optical_mass_in_electron_masses": 0.413, "unscreened_plasma_energy_eV": 1.34}, "undoped_in_a_uniform_background": {"gap_change_eV": 0.014, "fermi_level_below_the_valence_edge_eV": 0.18, "optical_mass_in_electron_masses": 0.414, "unscreened_plasma_energy_eV": 1.34}, "undoped_with_rigid_bands": {"fermi_level_below_the_valence_edge_eV": 0.18, "optical_mass_in_electron_masses": 0.412, "unscreened_plasma_energy_eV": 1.34, "states_at_the_fermi_level_per_eV_cm3": 4.5e+21}}, "band_at_the_fermi_surface": {"slope_over_the_undoped_band's": 1.0, "at_each_pair_of_k_points": [1.0, 1.0, 1.0, 1.0], "with_only_the_seven_nearest_put_down_to_the_array": 1.0, "with_the_array's_own_slowing": 0.99, "weight_kept_percent": 98, "on_the_dopant_percent": 0.9, "mostly_in_its_shell": "p", "on_the_replaced_atom_when_undoped_percent": 0.5}, "scattering_potential_for_holes_eV_ang3": 33.0}, "agreement": "The methods agree on the number of free carriers. At the undoped lattice the gap narrows in HSE06, r²SCAN, TASK and LAK. Against the rigid bands', the optical mass changes by no more than 8% in HSE06, r²SCAN, TASK and LAK."}, "run_times": ["PBEsol relaxation of a doped cell in VASP, 6 runs (64 atoms): 229 to 429 s each on 8 vCPUs (AMD EPYC).", "r²SCAN relaxation of a doped cell in VASP (64 atoms): 355 s on 16 vCPUs (AMD EPYC).", "r²SCAN relaxation of a doped cell in VASP (64 atoms): 1,656 s on 32 vCPUs (AMD EPYC).", "r²SCAN bands of the doped cell in VASP (64 atoms): 438 s on 32 vCPUs (AMD EPYC).", "r²SCAN stress of the doped cell in VASP (64 atoms): 1,141 s on 16 vCPUs (Intel Xeon).", "r²SCAN stress of the undoped cell in VASP (64 atoms): 576 s on 16 vCPUs (AMD EPYC).", "r²SCAN bands of the undoped cell in VASP (64 atoms): 570 s on 32 vCPUs (Intel Xeon).", "r²SCAN bands of the undoped cell with carriers in a uniform background in VASP (64 atoms): 551 s on 32 vCPUs (AMD EPYC).", "TASK bands of the doped cell in VASP (64 atoms): 415 s on 32 vCPUs (Intel Xeon).", "TASK bands of the undoped cell in VASP (64 atoms): 343 s on 32 vCPUs (AMD EPYC).", "TASK bands of the undoped cell with carriers in a uniform background in VASP (64 atoms): 749 s on 32 vCPUs (AMD EPYC).", "LAK bands of the doped cell in VASP (64 atoms): 414 s on 32 vCPUs (AMD EPYC).", "LAK bands of the undoped cell in VASP (64 atoms): 735 s on 32 vCPUs (AMD EPYC).", "LAK bands of the undoped cell with carriers in a uniform background in VASP (64 atoms): 680 s on 32 vCPUs (Intel Xeon).", "HSE06 bands of the doped cell in VASP (64 atoms): 1,335 s on 32 vCPUs (Intel Xeon).", "HSE06 bands of the undoped cell in VASP (64 atoms): 1,796 s on 32 vCPUs (AMD EPYC).", "HSE06 bands of the undoped cell with carriers in a uniform background in VASP (64 atoms): 1,569 s on 32 vCPUs (Intel Xeon)."]}